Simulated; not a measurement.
{"formula": "Th2SbN2", "space_group": "I4/mmm", "property": "relaxed structure and formation energy", "method": {"name": "r²SCAN", "program": "our DFT code", "known_error": "On compounds other than oxides and halides in our tests, it missed measured formation enthalpies by 0.06 eV per atom and volumes by 1.6% on average. Its competing phases and elements may have used any of our builds. Put on one zero, their energies agreed within 0.13 meV per atom in nine of ten, but about one magnetic run in fifty ended in another state."}, "notes": ["A learned potential took the relaxation's first steps, and DFT finished it. No distortion of lower symmetry was looked for, except any that an order of spins or orbitals brings, so the crystal may be unstable against one.", "The values with spin–orbit coupling rest on a further run, with no atom moved. All the others leave it out. In our tests on ThN and ThTe, the coupling raised the formation energy by 0.01 eV per atom in our DFT code, but by 0.06 and 0.03 in VASP.", "The hull is built from a list of measured and predicted phases of these elements, in the same method. Most of those were relaxed by a learned potential and then loosely by DFT, which in a few left the potential's cell as it was.", "In our tests the cohesive energies of Th to Cm missed by up to 1 eV per atom.", "The states at the Fermi level are averaged over about 0.1 eV.", "The formation energy is relative to fcc Th, rhombohedral Sb and N₂ molecules.", "Our list of phases has no other structure of this formula, so none was compared.", "Thorium has no stable isotope, so this crystal is radioactive."], "values": {"formation_energy_eV_per_atom": -1.75, "energy_above_hull_meV_per_atom": 0, "cohesive_energy_eV_per_atom": 6.55, "band_gap_eV": 0.0, "states_at_fermi_level_per_eV_per_atom": 0.18, "unenhanced_sommerfeld_coefficient_mJ_per_K2_per_mol_of_atoms": 0.41, "density_g_per_cm3": 8.94, "volume_Å3_per_atom": 22.81, "magnetic_order": "none", "formation_energy_with_spin_orbit_eV_per_atom": -1.756, "band_gap_with_spin_orbit_eV": 0.0, "states_at_fermi_level_with_spin_orbit_per_eV_per_atom": 0.19, "dimensions_of_bonding": 3, "is_polar": false, "nearest_neighbours_Å": {"Th–N": 2.33, "Th–Sb": 3.68}, "neighbours": {"Th": "4 N at 2.33 Å, 4 Th at 3.68 Å and 4 Sb at 3.68 Å", "Sb": "8 Th at 3.68 Å", "N": "4 Th at 2.33 Å"}, "lowest_mixture_of_other_formulas": [{"formula": "Th3SbN3", "space_group": "C2/m", "share_of_atoms": 0.56, "formation_energy_eV_per_atom": -1.817, "structure_is_by_analogy": true}, {"formula": "Th4Sb3N4", "space_group": "Amm2", "share_of_atoms": 0.44, "formation_energy_eV_per_atom": -1.599, "structure_is_from": "Alexandria"}], "energy_above_that_mixture_meV_per_atom": -28}, "measured": ["Measured at an unlisted temperature: a = 4.049 Å and c = 13.570 Å (Benz and Zachariasen, Acta Crystallographica B 26, 823, 1970; COD 2106251). The relaxed volume is 2.5% larger. In the measured cell, the relaxed fractional coordinates put every atom within 0.15 Å of its measured place. One Th atom's 4 nearest N in the measured crystal lie at a mean of 2.39 Å, and in the relaxed one the same atoms lie at a mean of 2.33 Å. Either the calculation or the measurement may be at fault, since published coordinates are often much less sure than the cell.", "Measured: density 9.17 g/cm³ (U2N2Sb type, X-ray density).", "Measured: density 9.17 g/cm³ ((Na0.25Bi0.75)2O2Cl type, X-ray density).", "Measured: volume 22.25 Å³/atom (diffraction)."], "structure": {"cell": {"a": 4.051, "c": 13.897}, "sites": [["Th", "4e", 0, 0, 0.3333], ["Sb", "2a", 0, 0, 0], ["N", "4d", 0, 0.5, 0.25]], "relaxed_in": "r²SCAN", "before_relaxation": {"source": "a measured one from the Crystallography Open Database", "space_group": "I4/mmm", "cell": {"a": 4.049, "c": 13.57}, "sites": [["Th", "4e", 0, 0, 0.344], ["Sb", "2a", 0, 0, 0], ["N", "4d", 0, 0.5, 0.25]]}}, "notes_on_the_results": {"notes": ["Through its 4 N, Th shares edges with 4 Th, and corners with 4 Th (Th–N–Th 120°). That count leaves out Sb.", "The relaxed crystal is itself among the listed phases, one from the Materials Project, and the Materials Project or the COD lists a sample in its space group.", "No lower state came from starting with parallel spins."]}, "run_times": {"relaxation_and_ground_state": ["Our DFT code, r²SCAN single point, 5 runs (5 atoms): from 7 s (288 k-points, light settings) to 10 s (800 k-points) on 4 vCPUs (AMD EPYC), summing to 44 s.", "Our DFT code, r²SCAN relaxation (5 atoms, 400 k-points, 6 steps): 14 s on 4 vCPUs (AMD EPYC).", "Our DFT code, r²SCAN single point with band energies (5 atoms, 400 k-points, bands at 172 k-points): 9 s on 4 vCPUs (AMD EPYC).", "Our DFT code, r²SCAN single point with density of states (5 atoms, 147 k-points, 1,176-point k-mesh for the density of states): 8 s on 4 vCPUs (AMD EPYC).", "Our DFT code, r²SCAN+SOC single point with density of states (5 atoms, 147 k-points, 1,176-point k-mesh for the density of states): 10 s on 16 vCPUs (AMD EPYC).", "Together these used 7.7 vCPU-minutes."]}}